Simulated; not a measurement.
{"formula": "RbLiCoBr4", "space_group": "P2_1/m", "property": "effective masses", "method": {"name": "r²SCAN+U+rVV10 without spin–orbit coupling or phonons, as the bare bands' conductivity masses, averaged over each edge's carriers at 300 K", "program": "The DFT code and BoltzTraP2 26.3.1"}, "notes": ["A carrier's mass is the harmonic mean over directions.", "The distance to the next band is the least at one k-point, among the states within 0.1 eV of the edge.", "The moments are held in their order, which a real crystal may have lost at 300 K. Another order, even of nearly the same energy, can halve or double a heavy mass.", "Values are capped at 50 mₑ. A heavier mass is only rough, and the interpolation's noise can make it far too light.", "These masses can depend strongly on the U, and with the same U two codes differed by a quarter in one of our tests. Real carriers in such a crystal may hop as small polarons, which are left out.", "Coordinates of k are in the reciprocal axes of the conventional cell.", "The remaining notes are on the crystal's structure and ground state.", "In our tests on five chlorides and bromides, the gap in r²SCAN with a U was up to 1.5 eV too narrow.", "r²SCAN+U+rVV10 can choose the wrong magnetic order, or give one to a crystal that really has none."], "caution": "Some of these results are doubtful; see the notes after them.", "structure": {"cell": {"a": 6.394, "b": 7.477, "c": 9.069, "beta": 105.78}, "sites": [["Rb", "2e", 0.2358, 0.25, 0.078], ["Li", "2e", 0.2996, 0.25, 0.6498], ["Co", "2e", 0.8122, 0.25, 0.6753], ["Br", "2e", 0.5082, 0.25, 0.4522], ["Br", "2e", 0.643, 0.25, 0.8879], ["Br", "4f", 0.0647, 0.0027, 0.7204]], "relaxed_in": "r²SCAN+U+rVV10 (U = 2.3 eV on Co)", "starting_structure": "a calculated one from the Alexandria database"}, "values": {"electron_mass_mₑ": 32, "electron_masses_by_direction_mₑ": {"along b": 20, "at 6° from a": 26, "at 6° from the normal to the ab plane": "over 50"}, "electron_density_of_states_mass_mₑ": 13, "effective_density_of_conduction_states_at_300_K_per_cm3": 1.2e+21, "conduction_bottom_at": "zone-boundary point k = (0.5, 0, −0.5)", "distance_to_the_next_conduction_band_of_its_spin_eV": 0.04, "hole_mass_mₑ": 1.6, "hole_masses_by_direction_mₑ": {"along b": 0.61, "at 4° from a": 4.3, "at 4° from the normal to the ab plane": 20}, "hole_density_of_states_mass_mₑ": 2.6, "effective_density_of_valence_states_at_300_K_per_cm3": 1.1e+20, "valence_top_at": "zone-boundary point k = (0, 0, 0.5)", "distance_to_the_next_valence_band_of_its_spin_eV": 0.3}, "ground_state": {"method": "r²SCAN+U+rVV10", "program": "dft", "energy_above_hull_meV_per_atom": 40, "magnetic_order": "antiferromagnetic"}, "notes_on_the_results": {"notes": ["Electrons, whose edge lies at the zone-boundary point k = (0.5, 0, −0.5): 19.8 mₑ along b, 26.4 at 6° from a and 170 at 6° from the normal to the ab plane, with a harmonic mean of 31.8. Their density-of-states mass, with all bands and valleys, is 13.1 mₑ. At the edge's own wavevector, the next band of its spin lies 0.25 eV higher. Among the states within 0.1 eV of the edge, that vertical distance falls to about 0.04 eV."], "on_the_method": {"known_error": "We have no test on magnets or on bands as narrow as its electrons', whose masses depend strongly on the functional and the U, and whose real carriers often hop as small polarons."}}, "run_times": {"this_property": ["r²SCAN+U+rVV10 single point with band energies, 5 runs (14 atoms, 90 k-points, spin-polarised): from 51 s (bands at 48 k-points) to 2.1 min (bands at 320 k-points) on 16 vCPUs (Intel Xeon), summing to 7.9 min.", "BoltzTraP2, band interpolation and Boltzmann transport (14 atoms, 12 bands, 502 irreducible k-points): 7 s on 4 vCPUs (Intel Xeon).", "Together these used 2.1 vCPU-hours."]}}